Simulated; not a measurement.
{"formula": "ScIr3", "space_group": "Pm-3m", "property": "surface energy and work function", "of": {"face": "(1 1 0)", "termination": "half a plane of Ir, with ScIr at 1.39 Å beneath it as cut"}, "method": {"name": "r²SCAN on a slab", "program": "dft", "known_error": "In our r²SCAN tests, work functions were 0.2 eV too low on average and up to 0.7 (37 faces of 16 crystals), and five elements' mean surface energies within 21% of measurement; compounds' are untested."}, "notes": ["The surface stress is rough: in our test on one face of a metal, it went from 0.8 to 1.9 N/m with the mesh and the thickness.", "The cut leaves half of one plane on each side, and a face that ends in a whole plane can have very different values.", "The cut breaks 27.6 Ir–Ir (2.77 Å) and 27.6 Sc–Ir (2.77 Å) bonds per nm², for the two new faces together.", "The slab is bare and stoichiometric. A learned potential (PET-OMat) chose its cut and starting positions, from which r²SCAN relaxed it. A reconstruction may have been missed, and no other thickness was tried.", "The values leave out spin–orbit coupling."], "values": {"surface_energy_J_per_m2": 2.48, "work_function_eV": 4.42, "tensile_surface_stress_averaged_over_directions_N_per_m": 2.3, "outer_atoms_move_out_from_slab_middle_A": {"Ir": -0.21}}, "structure": {"cell": {"a": 3.918}, "sites": [["Sc", "1a", 0, 0, 0], ["Ir", "3c", 0, 0.5, 0.5]], "relaxed_in": "r²SCAN", "starting_structure": "a calculated one from the Materials Project", "slab": {"atoms": 48, "thickness_A": 16.6, "surface_cell": {"a": 5.54, "b": 7.84, "gamma": 90.0}}}, "ground_state": {"method": "r²SCAN", "program": "dft", "energy_above_hull_meV_per_atom": 6, "magnetic_order": "none"}, "notes_on_the_results": {"notes": ["Another cut of this face gives 2.54 J/m², as the mean of its two sides."]}, "run_times": {"this_property": ["The learned potential PET-OMat, first guess at the structure, which DFT may not use (4 atoms): 7 s on 4 vCPUs (Intel Xeon).", "The learned potential PET-OMat, screening and relaxations of candidate slabs, 3 runs (at most 112 atoms): from 28 s (1 face) to 2.0 min (8 faces) on 16 vCPUs (AMD EPYC), summing to 3.0 min.", "r²SCAN relaxation in a fixed cell (28 atoms, 49 k-points, cell with vacuum, 4 steps): 53 s on 4 vCPUs (Intel Xeon Platinum 8375C).", "r²SCAN relaxation in a fixed cell, 4 runs (cell with vacuum, 5 steps): from 19 s (16 atoms, 100 k-points) to 64 s (48 atoms, 35 k-points) on 16 vCPUs (AMD EPYC), summing to 2.9 min.", "r²SCAN single point, 7 runs: from 17 s (4 atoms, 3,332 k-points) to 54 s (8 atoms, 1,680 k-points) on 4 vCPUs, summing to 4.1 min.", "r²SCAN single point, 3 runs (cell with vacuum): from 47 s (24 atoms, 140 k-points) to 78 s (48 atoms, 70 k-points) on 16 vCPUs (AMD EPYC), summing to 2.9 min.", "Together these used 2.7 vCPU-hours.", "These runs were for 5 cuts of its faces together."]}}